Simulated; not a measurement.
{"formula": "Sb3SBr7", "space_group": "Cm", "property": "electric field gradients and quadrupole couplings", "method": {"name": "r²SCAN+rVV10", "program": "dft", "known_error": "In our tests on 74 crystals, 83 quadrupole couplings of various elements lay typically 10% from the measured ones, and within 25% four times in five, though small ones can be far off."}, "notes": ["The gradients are for atoms at rest. Vzz is the tensor's principal value of largest size. A coupling is the size of eQVzz/h, for the isotope's tabulated quadrupole moment Q (Stone, IAEA, INDC(NDS)-0833, 2021). A site's number counts its element's sites in the structure's order.", "Spin–orbit coupling is left out, which can move the gradients at and beside Sb. In our tests it moved some heavy elements' by next to nothing, and Bi's in Bi₂Se₃ by over half.", "The remaining notes are on the crystal's structure and ground state.", "The gap of a halide in r²SCAN+rVV10 is typically 25 to 35% too narrow, by our tests."], "caution": "Some of these results are doubtful; see the notes after them.", "values": {"sites": {"Sb1": {"Vzz_1e21_V_per_m2": -13.3, "asymmetry": 0.25, "isotope": "121Sb", "quadrupole_coupling_size_MHz": 174, "highest_NQR_line_MHz": 51.6}, "Sb2": {"Vzz_1e21_V_per_m2": -8.28, "asymmetry": 0.59, "isotope": "121Sb", "quadrupole_coupling_size_MHz": 109, "highest_NQR_line_MHz": 30.8}, "S": {"Vzz_1e21_V_per_m2": -4.55, "asymmetry": 0.82, "isotope": "33S", "quadrupole_coupling_size_MHz": 7.64, "highest_NQR_line_MHz": 4.22}, "Br1": {"Vzz_1e21_V_per_m2": -27.2, "asymmetry": 0.19, "Vzz_axis": "along c", "isotope": "79Br", "quadrupole_coupling_size_MHz": 203, "highest_NQR_line_MHz": 102}, "Br2": {"Vzz_1e21_V_per_m2": -28.0, "asymmetry": 0.25, "Vzz_axis": "at 90° to its shortest bond (to Sb)", "isotope": "79Br", "quadrupole_coupling_size_MHz": 209, "highest_NQR_line_MHz": 105}, "Br3": {"Vzz_1e21_V_per_m2": -11.5, "asymmetry": 0.37, "Vzz_axis": "towards a neighbouring Sb", "isotope": "79Br", "quadrupole_coupling_size_MHz": 86.0, "highest_NQR_line_MHz": 44.0}, "Br4": {"Vzz_1e21_V_per_m2": 38.5, "asymmetry": 0.48, "Vzz_axis": "towards a neighbouring Sb", "isotope": "79Br", "quadrupole_coupling_size_MHz": 287, "highest_NQR_line_MHz": 149}, "Br5": {"Vzz_1e21_V_per_m2": 35.7, "asymmetry": 0.46, "Vzz_axis": "towards a neighbouring Sb", "isotope": "79Br", "quadrupole_coupling_size_MHz": 266, "highest_NQR_line_MHz": 138}}}, "structure": {"cell": {"a": 12.54, "b": 8.013, "c": 9.503, "beta": 131.22}, "sites": [["Sb", "2a", 0, 0, 0], ["Sb", "4b", 0.2572, 0.2432, 0.4759], ["S", "2a", 0.0639, 0, 0.315], ["Br", "2a", 0.4721, 0, 0.6537], ["Br", "2a", 0.5527, 0, 0.3198], ["Br", "2a", 0.9823, 0, 0.6449], ["Br", "4b", 0.2449, 0.2594, 0.1929], ["Br", "4b", 0.313, 0.2605, 0.8652]], "relaxed_in": "r²SCAN+rVV10", "starting_structure": "a calculated one from the Alexandria database"}, "ground_state": {"method": "r²SCAN+rVV10", "program": "dft", "energy_above_hull_meV_per_atom": 34, "magnetic_order": "none"}, "notes_on_the_results": {"notes": ["By Löwdin's projections, Br2's p orbital along the axis of Vzz holds 1.95 electrons, and the two across it 1.68 each on average; Br4's p orbital along the axis of Vzz holds 1.52 electrons, and the two across it 1.88 each on average; Br5's p orbital along the axis of Vzz holds 1.54 electrons, and the two across it 1.89 each on average. These counts move charge from anions to cations, so they compare only between sites with like neighbours, and to about 0.03 electron. In our tests such counts followed large changes of a gradient, but not always those of about 10%.", "Where the asymmetry is near 1, Vzz's sign and axis say little."]}, "run_times": {"this_property": ["r²SCAN+rVV10 single point with electric field gradients (11 atoms, 108 k-points): 19 s on 16 vCPUs (Intel Xeon).", "r²SCAN+rVV10 single point (11 atoms, 108 k-points): 27 s on 16 vCPUs (Intel Xeon).", "Together these used 12 vCPU-minutes."]}}